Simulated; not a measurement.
{"formula": "La2GeSi", "space_group": "Cmc2_1", "property": "orbital make-up of the electronic states", "method": {"name": "r²SCAN, with Löwdin's projections of the states", "program": "our DFT code", "known_error": "In our tests on 61 crystals, our DFT code and VASP agreed within 0.05 eV on a centre and 1 point on a share nine times in ten, but another choice of orbitals often changes a share by 10 to 60% of itself, and typically moves a centre by 0.1 eV, or by 0.3 for an early metal's d and 0.7 for a metal's p."}, "notes": ["Our DFT code projects the states on free atoms' orbitals, made orthogonal by Löwdin's method, and our own script averages over energy, so counts and shares are approximate.", "A shell's centre is the mean energy of the middle 80% of its filled states, over all its element's atoms, and its marks are the means around their 10% and 90% points. Its count includes its share of the bonds, so a formally empty shell has one too.", "Energies are from the Fermi level, and states are counted down to −12 eV, or −17 for La 5d, Ge 4s, Ge 4p and Si 3p. A shell may have gaps between its marks, so its centre is a mean and needn't be a level. Weight in a distant band can pull a mark far out, and the centre too.", "Densities of states are of both spins, and are converged to about 5%, except beside narrow peaks and in dips. Those at the Fermi level are averaged over about 0.1 eV, so beside a steep edge they take in its tail.", "The rest of the states lies in shells that aren't named, such as most elements' outer s, or in no orbital, as between the atoms. Most metals' empty p shells aren't projected on, so their neighbours' counts and shares take in part of that weight.", "The d shell of La is wide enough to take in part of the neighbours' states, so its weight in the filled states and at the Fermi level can be too high.", "The f shell of La is empty in the free atom, so its count is mixed in from other states, and its weight in the filled states and at the Fermi level depends much on the projection."], "structure": {"cell": {"a": 4.599, "b": 13.666, "c": 6.71}, "sites": [["La", "4a", 0, 0.049, 0], ["La", "4a", 0, 0.2258, 0.4974], ["Ge", "4a", 0, 0.4048, 0.188], ["Si", "4a", 0, 0.4038, 0.8087]], "relaxed_in": "r²SCAN", "starting_structure": "a calculated one from the Open Quantum Materials Database"}, "values": {"filled_shells": {"La 5d": {"electrons_per_atom": 2.2, "centre_eV": -1.92, "lower_mark_eV": -6.7, "upper_mark_eV": -0.2}, "La 4f": {"electrons_per_atom": 0.1, "centre_eV": -1.53, "lower_mark_eV": -4.8, "upper_mark_eV": -0.2}, "Ge 4s": {"electrons_per_atom": 1.3, "centre_eV": -8.42, "lower_mark_eV": -9.8, "upper_mark_eV": -5.1}, "Ge 4p": {"electrons_per_atom": 2.8, "centre_eV": -2.43, "lower_mark_eV": -5.5, "upper_mark_eV": -1.0}, "Si 3p": {"electrons_per_atom": 2.7, "centre_eV": -2.35, "lower_mark_eV": -5.5, "upper_mark_eV": -1.0}}, "states_at_the_fermi_level_per_eV_per_atom": 0.66, "mean_states_per_eV_per_atom_in_ranges_from_the_fermi_level": {"−1.5 to 0 eV": 0.55, "−0.3 to 0 eV": 0.78, "0 to 0.3 eV": 0.53, "0 to 1.5 eV": 0.74}, "shares_at_the_fermi_level_percent": {"La 5d": 68, "Si 3p": 9, "Ge 4p": 9, "La 4f": 6, "the rest": 8}, "states_at_the_fermi_level_per_eV_per_atom_of_its_element": {"La 5d": 0.9, "La 4f": 0.082, "Ge 4s": 0.013, "Ge 4p": 0.23, "Si 3p": 0.24}}, "ground_state": {"method": "r²SCAN", "program": "our DFT code", "energy_above_hull_meV_per_atom": 19, "magnetic_order": "none"}, "notes_on_the_results": {"notes": ["Within 1.5 eV of the Fermi level the density of states, per eV and atom and averaged over about 0.1 eV, is highest (1.17) at +1.25 eV. Within 1.5 eV of the Fermi level it is lowest (0.32) at −0.80 eV."]}, "run_times": {"this_property": ["Our DFT code, r²SCAN single point with density of states (8 atoms, 384 k-points, 2,250-point k-mesh for the density of states): 40 s on 16 vCPUs (AMD EPYC)."]}}